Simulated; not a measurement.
{"formula": "Ba3(BO3)(PO4)", "space_group": "P6_3mc", "property": "Pockels effect", "method": {"name": "r²SCAN perturbation theory for χ⁽²⁾, the Raman tensors, the Born charges and the vibrations at Γ, in a clamped cell at 0 K and at low optical frequency", "program": "The DFT code, with our own scripts for combining those by Veithen, Gonze and Ghosez's formula", "known_error": "In our tests on ten bulk crystals with gaps over 1.5 eV in r²SCAN, a main entry was typically 16% from the measured one and 0.6 to 1.3 times it, but three or four times off against films of AlN and GaN, and other entries were rougher."}, "notes": ["r is in Voigt's notation, with x along a and z along c. Symmetry gives the entries that aren't listed, and all change sign in the inverted crystal.", "Each largest value is over all polarisations of the light and directions of the field. The field's sense, which isn't given, is the one that makes r positive, and its parts' signs follow that.", "A field E changes the refractive index n by −n³rE/2.", "The remaining notes are on the crystal's structure and ground state.", "The gap in r²SCAN is typically 20 to 30% too narrow, by our tests."], "structure": {"cell": {"a": 5.521, "c": 14.723}, "sites": [["Ba", "2a", 0, 0, 0], ["Ba", "2b", "1/3", "2/3", 0.1213], ["Ba", "2b", "1/3", "2/3", 0.8374], ["B", "2b", "1/3", "2/3", 0.4787], ["P", "2a", 0, 0, 0.2231], ["O", "2a", 0, 0, 0.3276], ["O", "6c", 0.1511, 0.8489, 0.6866], ["O", "6c", 0.4786, 0.5214, 0.478]], "relaxed_in": "r²SCAN", "starting_structure": "a calculated one from the Materials Project"}, "values": {"largest_r_pm_per_V": 0.81, "largest_n3r_pm_per_V": 4.25, "largest_n3r_over_the_permittivity_along_the_field_pm_per_V": 0.44, "of_the_largest_r": {"light_polarised": "at θ = 90° from z, at any φ", "field": "along c", "electrons_part_pm_per_V": -0.23, "ions_part_pm_per_V": 1.04, "clamped_permittivity_along_the_field": 9.78, "vibrations_that_give_most": [{"frequency_cm-1": 174, "part_pm_per_V": 1.13, "kinetic_energy": "51% on O and 35% on Ba"}]}, "r_pm_per_V": {"r13": -0.81, "r33": 0.62, "r51": 0.27}, "electrons_parts_pm_per_V": {"r13": 0.23, "r33": 0.24, "r51": 0.24}, "ions_parts_pm_per_V": {"r13": -1.04, "r33": 0.37, "r51": 0.03}, "refractive_indices_for_light_polarised": {"across c": 1.739, "along c": 1.71}}, "ground_state": {"method": "r²SCAN", "program": "dft", "energy_above_hull_meV_per_atom": 29, "magnetic_order": "none"}, "notes_on_the_results": {"notes": ["The electrons' response keeps r²SCAN's own gap, which is about 3.9 eV on its k-mesh, though a mesh can miss the band edges. The cell is clamped, as above its acoustic resonances, so the part that a piezoelectric strain adds is left out.", "The product n³r is largest for about the same light and field as r.", "The ratio of n³r to the clamped permittivity along the field is largest for about the same light and field as r."]}, "run_times": {"this_property": ["r²SCAN DFPT Raman tensors and χ⁽²⁾ with their ground state (24 atoms, 18 k-points, 32-point k-mesh for the density and further k-points of its own for the field's response): 2.4 min on 16 vCPUs (AMD EPYC).", "r²SCAN DFPT Γ-point phonons, permittivity and Born charges with their ground state (24 atoms, 32 k-points, further k-points of its own for the field's response): 93 s on 16 vCPUs (AMD EPYC).", "Together these used 62 vCPU-minutes."]}}